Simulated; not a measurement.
{"formula": "Ca3Cd(CO3)4", "space_group": "R32", "property": "Bader charges", "method": {"name": "r²SCAN, with Bader's analysis of the density", "program": "our DFT code", "known_error": "In our tests on over 100 crystals, our DFT code's and VASP's mean charges of an element differed by 0.01 e in the median, and by about 0.3 e at most, in perchlorates, where our DFT code's match a calculation with all the electrons."}, "notes": ["A Bader charge is not an oxidation state: in a salt it's usually smaller, and in an alloy it also counts how the atoms share the space.", "Our own script averages the atoms' charges, and gives any maximum of the density on a bond between two like atoms of a non-metal or metalloid to those atoms.", "The remaining notes are on the crystal's structure and ground state.", "The gap in r²SCAN is typically 20 to 30% too narrow, by our tests."], "values": {"mean_charges_e": {"Ca": 1.66, "Cd": 1.44, "C": 2.37, "O": -1.33}, "mean_basin_volumes_Å3": {"Ca": 12.1, "Cd": 16.3, "C": 3.2, "O": 15.2}}, "structure": {"cell": {"a": 10.027, "c": 8.553}, "sites": [["Ca", "9d", 0.5214, 0, 0], ["Cd", "3a", 0, 0, 0], ["C", "3b", 0, 0, 0.5], ["C", "9e", 0.4783, 0, 0.5], ["O", "9e", 0.6051, 0, 0.5], ["O", "9e", 0.8723, 0, 0.5], ["O", "18f", 0.016, 0.2044, 0.8367]], "relaxed_in": "r²SCAN", "starting_structure": "a calculated one from the Alexandria database"}, "ground_state": {"method": "r²SCAN", "program": "our DFT code", "energy_above_hull_meV_per_atom": 35, "magnetic_order": "none"}, "run_times": {"this_property": ["Our DFT code, r²SCAN single point with Bader charges (20 atoms, 160 k-points): 48 s on 4 vCPUs (Intel Xeon)."]}}